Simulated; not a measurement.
{"material": "amorphous Ti₃₁Hf₃₀Ta₂₆Nb₁₃ oxide", "family": "amorphous high-κ oxides", "design": {"base": "Hf", "second": "Nb", "second_percent": 13, "third": "Ta", "third_percent": 26, "fourth": "Ti", "fourth_percent": 31, "nitrogen": 0}, "nominal_atomic_percent": {"Hf": 9.39, "Nb": 4.07, "O": 68.7, "Ta": 8.14, "Ti": 9.7}, "method": "One cell of this glass, which learned potentials quenched from the melt and DFT then relaxed. One cell's values scatter about the glass's. Springs kept the hot anions from pairing. So fast a quench leaves more disorder than a real glass has, and the composition may really crystallise or unmix. VASP then calculated the cells in r²SCAN+rVV10 at one k-point, without spin. A cell counts as relaxed if no force is over 0.15 eV/Å. A learned potential proposes how the ions follow a strain or a field, and directions in which it slides are pinned. That can leave one cell's modulus a fifth too high. The moduli are Voigt's averages, an upper bound. Neighbours are counted within 1.32 times the cation's usual distance to its three nearest anions, and their means are over the cations. The mean bond length averages each kind of bond's median. The formation energy is from the elements' crystals and molecules, whose runs had their own cutoff and k-meshes, with no correction. The electrons' responses are plain r²SCAN's. The spectrum is of independent electrons on a finer mesh, with the empty bands raised by HSE06's shift. Tauc's line is fitted where α is 30,000 to 200,000 per cm, and no gap is given where it ends well below the cells' lowest transitions. The index is at 633 nm, from ε∞ in a finite field, with that spectrum's dispersion.", "check_against_measurements": {"summary": "Against measurements on dense films and bulk glasses of oxides and oxynitrides, this method's mean error, and its root-mean-square error in a change, were: density 1% low and 5% (45 cases); Young's modulus 18% low and 21% (29 cases); index 1% high and 3% (34 cases); dielectric constant κ 3% low and 37% (76 cases); Tauc gap 13% low and 23% (31 cases, and 1 with no value). Over amorphous materials of all sorts, they were 1% high and 2% for 50 bond lengths, and 1% high and 13% for 53 coordination numbers. No formation energy or thermal conductivity was compared.", "properties": {"density": {"bar": "met", "least_change_taken_as_resolved": "12%"}, "Young's modulus": {"bar": "missed, with an error in a change of 21% (23% among films), against a bar of 11% and 64% for predicting no change", "least_change_taken_as_resolved": "26%"}, "refractive index": {"bar": "missed, with an error in a change of 4.1% among films, against a bar of 3.5% and 19% for predicting no change", "least_change_taken_as_resolved": "7%"}, "dielectric constant κ": {"bar": "missed, with an error in a change of 37% (45% among films), against a bar of 15% and 90% for predicting no change", "least_change_taken_as_resolved": "57%"}, "Tauc gap": {"bar": "missed, with an error in a change of 23%, against a bar of 9% and 39% for predicting no change", "least_change_taken_as_resolved": "26%"}, "mean bond length": {"bar": "missed, with an error in a change of 2.7% among films, against a bar of 2% and 22% for predicting no change", "least_change_taken_as_resolved": "4%"}, "mean coordination number": {"bar": "missed, with an error in a change of 13% (15% among films), against a bar of 10% and 69% for predicting no change", "least_change_taken_as_resolved": "17%"}}}, "atoms_in_the_cell": {"Hf": 9, "Nb": 4, "O": 68, "Ta": 8, "Ti": 10}, "density_g_per_cm3": 6.671, "youngs_modulus_gpa": 107.791, "mean_coordination": 5.774, "mean_bond_length_angstrom": 2.0, "formation_energy_ev_per_atom": -3.267, "static_dielectric_constant": 21.363, "refractive_index": 2.217, "tauc_gap_ev": 4.328, "bulk_modulus_gpa": 93.448, "shear_modulus_gpa": 41.212, "electronic_dielectric_constant": 4.694, "hse06_gap_between_levels_at_gamma_ev": 4.335, "failures": [], "structure_from_the_learned_potential": {"cubic_cell_side_angstrom": 10.741, "positions_angstrom": {"Hf": [[9.371, 9.385, 7.711], [4.106, 6.011, 5.812], [5.419, 3.224, 3.648], [6.371, 0.869, 0.875], [10.35, 6.799, 2.438], [1.583, 7.517, 9.66], [7.296, 10.257, 5.394], [0.482, 3.224, 0.984], [3.443, 2.19, 1.313]], "Nb": [[8.661, 2.583, 3.803], [6.786, 2.629, 6.8], [2.938, 9.35, 6.984], [9.835, 8.865, 0.225]], "O": [[5.826, 10.251, 9.991], [3.024, 3.317, 7.974], [4.228, 5.819, 7.874], [2.989, 9.898, 4.966], [4.827, 1.867, 10.325], [6.934, 1.98, 2.645], [8.414, 8.855, 9.611], [6.108, 6.212, 5.484], [4.879, 3.56, 1.67], [9.973, 2.339, 5.109], [4.332, 8.752, 2.5], [0.495, 0.158, 4.174], [8.077, 5.587, 8.743], [4.323, 8.11, 6.23], [3.915, 1.821, 3.378], [6.173, 7.484, 8.897], [6.317, 5.265, 2.956], [0.609, 1.941, 7.531], [5.938, 1.3, 7.811], [7.201, 9.705, 1.301], [1.047, 10.259, 7.106], [9.668, 3.73, 10.213], [1.67, 9.744, 1.967], [9.923, 2.072, 2.341], [0.301, 9.236, 9.461], [7.541, 1.507, 5.361], [3.708, 5.97, 1.651], [9.909, 8.884, 2.377], [0.565, 7.644, 0.752], [2.4, 3.316, 10.67], [6.534, 8.642, 4.122], [4.954, 2.447, 5.602], [8.921, 4.369, 3.47], [5.026, 4.952, 10.088], [3.101, 8.399, 10.585], [8.343, 2.721, 7.852], [3.533, 0.625, 7.065], [9.417, 10.569, 6.05], [1.161, 6.33, 3.444], [4.138, 9.457, 8.425], [9.588, 0.419, 8.68], [3.568, 7.083, 4.183], [2.308, 5.031, 5.889], [0.226, 1.798, 10.166], [6.165, 4.265, 7.404], [4.29, 0.308, 1.331], [1.952, 3.916, 2.331], [8.681, 5.513, 6.013], [8.573, 7.063, 3.563], [7.74, 1.67, 10.499], [8.745, 7.219, 0.837], [2.045, 7.908, 7.735], [4.07, 4.626, 4.194], [0.174, 4.546, 7.353], [10.046, 7.61, 7.029], [10.307, 6.472, 9.414], [5.987, 7.324, 0.775], [10.33, 5.128, 1.29], [9.849, 10.647, 0.751], [2.018, 2.11, 5.415], [2.083, 5.617, 9.554], [1.513, 1.473, 1.677], [7.302, 4.918, 0.504], [2.581, 0.574, 9.534], [8.372, 10.378, 3.644], [5.303, 10.605, 5.018], [7.067, 3.717, 4.871], [7.527, 9.25, 7.049]], "Ta": [[9.657, 5.896, 7.591], [0.244, 0.188, 2.345], [1.684, 3.488, 6.705], [4.456, 0.566, 8.861], [4.523, 8.801, 4.36], [7.577, 5.662, 4.496], [5.529, 5.563, 1.244], [8.931, 5.47, 10.578]], "Ti": [[7.936, 8.902, 2.81], [0.857, 0.66, 8.874], [3.294, 9.474, 1.25], [9.089, 2.044, 9.408], [3.288, 4.403, 9.455], [3.758, 1.159, 5.166], [2.715, 5.41, 3.091], [0.179, 0.829, 5.853], [5.876, 5.687, 8.57], [6.612, 8.565, 10.221]]}}, "structure_relaxed_by_dft": {"cubic_cell_side_angstrom": 10.751, "positions_angstrom": {"Hf": [[9.326, 9.386, 7.737], [4.111, 6.029, 5.804], [5.44, 3.227, 3.652], [6.365, 0.892, 0.888], [10.374, 6.809, 2.44], [1.578, 7.52, 9.668], [7.308, 10.265, 5.381], [0.455, 3.215, 0.99], [3.426, 2.2, 1.341]], "Nb": [[8.674, 2.58, 3.838], [6.79, 2.642, 6.806], [2.952, 9.356, 6.995], [9.84, 8.865, 0.224]], "O": [[5.807, 10.274, 10.023], [3.017, 3.325, 7.988], [4.253, 5.846, 7.858], [3.002, 9.924, 4.97], [4.808, 1.89, 10.335], [6.943, 1.976, 2.658], [8.397, 8.86, 9.631], [6.113, 6.214, 5.472], [4.894, 3.559, 1.665], [10.003, 2.348, 5.122], [4.333, 8.76, 2.486], [0.49, 0.159, 4.181], [8.089, 5.616, 8.759], [4.335, 8.128, 6.224], [3.911, 1.839, 3.387], [6.17, 7.509, 8.909], [6.338, 5.267, 2.955], [0.593, 1.949, 7.53], [5.952, 1.321, 7.841], [7.217, 9.735, 1.305], [1.087, 10.295, 7.112], [9.661, 3.723, 10.237], [1.673, 9.748, 1.969], [9.932, 2.061, 2.356], [0.284, 9.222, 9.456], [7.563, 1.508, 5.363], [3.704, 5.96, 1.655], [9.92, 8.897, 2.365], [0.564, 7.646, 0.754], [2.374, 3.314, 10.693], [6.541, 8.652, 4.111], [4.987, 2.44, 5.601], [8.929, 4.372, 3.477], [5.014, 4.977, 10.092], [3.092, 8.402, 10.596], [8.369, 2.724, 7.847], [3.564, 0.632, 7.074], [9.423, 10.567, 6.072], [1.17, 6.321, 3.443], [4.149, 9.462, 8.431], [9.604, 0.411, 8.689], [3.563, 7.099, 4.185], [2.316, 5.029, 5.881], [0.226, 1.812, 10.164], [6.184, 4.274, 7.419], [4.296, 0.325, 1.348], [1.969, 3.893, 2.331], [8.69, 5.521, 6.024], [8.598, 7.075, 3.568], [7.74, 1.652, 10.495], [8.763, 7.225, 0.85], [2.058, 7.912, 7.742], [4.095, 4.636, 4.197], [0.18, 4.561, 7.373], [10.046, 7.638, 7.039], [10.324, 6.475, 9.429], [5.997, 7.331, 0.79], [10.338, 5.133, 1.296], [9.884, 10.657, 0.728], [2.042, 2.099, 5.433], [2.111, 5.625, 9.568], [1.5, 1.466, 1.656], [7.304, 4.923, 0.504], [2.579, 0.56, 9.547], [8.4, 10.382, 3.637], [5.321, 10.617, 5.001], [7.08, 3.721, 4.888], [7.496, 9.257, 7.048]], "Ta": [[9.667, 5.914, 7.598], [0.236, 0.18, 2.343], [1.678, 3.493, 6.709], [4.465, 0.571, 8.877], [4.522, 8.819, 4.351], [7.598, 5.668, 4.491], [5.53, 5.552, 1.241], [8.942, 5.474, 10.594]], "Ti": [[7.942, 8.905, 2.799], [0.861, 0.667, 8.88], [3.3, 9.495, 1.242], [9.092, 2.043, 9.407], [3.282, 4.375, 9.497], [3.764, 1.164, 5.174], [2.718, 5.392, 3.098], [0.182, 0.805, 5.865], [5.875, 5.713, 8.574], [6.591, 8.582, 10.241]]}}, "run_times": ["melt and quench on the learned potential PET-MAD-S 1.6 (with VASP's single points, to correct its pressure), 6 runs (99 atoms): 5,917 to 11,341 s each on 4 vCPUs (AMD EPYC).", "r²SCAN+rVV10 relaxation in VASP, 6 runs (99 atoms): 304 to 10,693 s each on 16 vCPUs (AMD EPYC).", "r²SCAN response to a field in VASP, 4 runs (99 atoms): 1,748 to 4,800 s each on 16 vCPUs (AMD EPYC).", "r²SCAN response to a field in VASP (again, by damped steps, as the Born charges had missed their sum rule) (99 atoms): 1,864 s on 16 vCPUs (AMD EPYC).", "r²SCAN+rVV10 force constants in VASP, 4 runs (99 atoms): 412 to 811 s each on 16 vCPUs (AMD EPYC).", "r²SCAN+rVV10 elastic constants in VASP, 6 runs (99 atoms): 898 to 1,987 s each on 16 vCPUs (AMD EPYC, Intel Xeon).", "HSE06 levels in VASP, 4 runs (99 atoms): 227 to 367 s each on 16 vCPUs (AMD EPYC).", "r²SCAN optical spectrum in VASP, 4 runs (99 atoms): 661 to 1,165 s each on 16 vCPUs (AMD EPYC)."]}